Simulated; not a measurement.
{"formula": "TlPdPuSe3", "space_group": "Cmcm", "property": "relaxed structure and formation energy", "method": {"name": "r²SCAN+rVV10", "program": "dft", "known_error": "On compounds of Pa to Cm in our tests, with or without rVV10, it missed over 50 measured formation enthalpies by 0.07 to 0.08 eV per atom and 147 volumes by 2.2% on average."}, "notes": ["The values with spin–orbit coupling rest on a further run, with no atom moved and the spins started along c. All the others leave it out. With Pa to Cm we haven't tested the coupling's effect on the formation energy against measurement, and it can differ much between functionals and between programs.", "The hull is built from a list of measured and predicted phases of these elements, in the same method. Most of those were relaxed by a learned potential and then loosely by DFT, which in a few left the potential's cell as it was.", "In our tests the cohesive energies of 22 transition metals missed by 0.4 eV per atom on average, and a compound carries its elements' errors in proportion.", "In our tests the cohesive energies of Th to Cm missed by up to 1 eV per atom.", "Without spin–orbit coupling, which lowers free atoms of Tl, Pb, Bi and Po, the cohesive energy is too high.", "The density takes Pu's mass number as 244.", "The states at the Fermi level are averaged over about 0.1 eV.", "A label such as Se1 counts that element's sites, in the structure's order.", "Our list of phases has no other structure of this formula, so none was compared.", "A partly filled 5f shell has several states in r²SCAN, and a calculation can end in one that is up to 0.1 eV per atom above the lowest, with another gap and another ranking of the magnetic orders.", "The moments on plutonium are the spins alone, without the orbital moment, which opposes the spin and is usually as large or larger. The real moments on plutonium, and their order, may be quite different, or they may vanish. With five 5f electrons plutonium's real moment is about 1 μB at most, and with six it is zero, so a larger spin here doesn't mean a larger real moment.", "Plutonium has no stable isotope, so this crystal is radioactive.", "r²SCAN puts the filled 5f levels of plutonium too high and the empty ones too low, which can close a gap.", "r²SCAN+rVV10 can give a metal moments that are too large, or that the real one lacks, and can choose the wrong order."], "structure": {"cell": {"a": 4.125, "b": 13.397, "c": 10.795}, "sites": [["Tl", "4c", 0, 0.2468, 0.25], ["Pd", "4c", 0, 0.572, 0.25], ["Pu", "4a", 0, 0, 0], ["Se", "4c", 0, 0.9484, 0.25], ["Se", "8f", 0, 0.3605, 0.5331]], "relaxed_in": "r²SCAN+rVV10", "before_relaxation": {"source": "a calculated one from the Alexandria database", "space_group": "Cmcm", "cell": {"a": 4.092, "b": 14.132, "c": 10.835}, "sites": [["Tl", "4c", 0, 0.2433, 0.25], ["Pd", "4c", 0, 0.5545, 0.25], ["Pu", "4a", 0, 0, 0], ["Se", "4c", 0, 0.9447, 0.25], ["Se", "8f", 0, 0.366, 0.5391]]}}, "values": {"formation_energy_eV_per_atom": -0.992, "energy_above_hull_meV_per_atom": 72, "cohesive_energy_eV_per_atom": 4.09, "band_gap_eV": 0.0, "states_at_fermi_level_per_eV_per_atom": 0.51, "unenhanced_sommerfeld_coefficient_mJ_per_K2_per_mol_of_atoms": 1.2, "density_g_per_cm3": 8.82, "volume_Å3_per_atom": 24.86, "magnetic_order": "antiferromagnetic", "kind_of_order_is_decided_in_this_method": true, "net_moment_μB_per_formula_unit": 0.0, "formation_energy_with_spin_orbit_eV_per_atom": -0.982, "band_gap_with_spin_orbit_eV": 0.0, "states_at_fermi_level_with_spin_orbit_per_eV_per_atom": 0.56, "dimensions_of_bonding": 3, "is_polar": false, "nearest_neighbours_Å": {"Pd–Se": 2.51, "Pu–Se": 2.79, "Tl–Pd": 3.12}, "neighbours": {"Tl": "2 Pd at 3.12 Å and 8 Se (2 at 3.40, 2 at 3.41 and 4 at 3.44 Å) [1 more Se at 4.00 Å]", "Pd": "4 Se (2 at 2.51 and 2 at 2.64 Å) and 2 Tl at 3.12 Å [PdSe₄, with angles of 102, 103 and 138°]", "Pu": "6 Se (2 at 2.79 and 4 at 2.81 Å) [PuSe₆ octahedron, angles 85 to 95°]", "Se1": "2 Pd at 2.64 Å, 2 Pu at 2.79 Å and 2 Tl at 3.40 Å", "Se2": "1 Pd at 2.51 Å, 2 Pu at 2.81 Å and 3 Tl (1 at 3.41 and 2 at 3.44 Å)"}, "shortest_distances_of_other_pairs_Å": {"Pd–Pu": 3.53}, "lowest_mixture_of_other_formulas": [{"formula": "TlPd2Se3", "space_group": "P-3m1", "share_of_atoms": 0.364, "formation_energy_eV_per_atom": -0.445, "structure_is_from": "the Materials Project"}, {"formula": "TlPuSe2", "space_group": "R-3m", "share_of_atoms": 0.303, "formation_energy_eV_per_atom": -1.394, "structure_is_from": "Alexandria"}, {"formula": "Pu2Se3", "space_group": "Pnma", "share_of_atoms": 0.227, "formation_energy_eV_per_atom": -1.929, "structure_is_from": "the Materials Project"}, {"formula": "Pd3Tl2Se2", "space_group": "R-3m", "share_of_atoms": 0.106, "formation_energy_eV_per_atom": -0.397, "structure_is_from": "the Materials Project"}], "energy_above_that_mixture_meV_per_atom": 72}, "notes_on_the_results": {"notes": ["DFT reaches this structure both by itself and after a learned potential has taken the relaxation's first steps. No distortion of lower symmetry was looked for, except any that an order of spins or orbitals brings, so the crystal may be unstable against one.", "Through its 8 Se, Tl shares faces with 2 Tl, edges with 4 Tl, 3 Pd and 6 Pu, and corners with 4 Pd and 4 Pu. Through its 4 Se, Pd shares edges with 3 Tl and 4 Pu, and corners with 4 Tl and 2 Pd (Pd–Se–Pd 102°). Through its 6 Se, Pu shares edges with 6 Tl, 4 Pd and 2 Pu, and corners with 4 Tl and 2 Pu (Pu–Se–Pu 151°).", "The formation energy is relative to hcp Tl, fcc Pd (ferromagnetic in r²SCAN+rVV10, unlike the real metal; the moments lower that metal by about 10 meV per Pd atom), distorted δ-Pu (not its usual form, antiferromagnetic in r²SCAN+rVV10, unlike the real metal) and trigonal Se."]}, "run_times": {"relaxation_and_ground_state": ["The learned potential PET-OMat, first guess at the structure, which DFT may not use (12 atoms): 12 s on 4 vCPUs (Intel Xeon).", "r²SCAN+rVV10 single point, 2 runs (12 atoms, 48 k-points, spin-polarised): 1.9 to 8.0 min each on 4 vCPUs (Intel Xeon).", "r²SCAN+rVV10 single point, 11 runs (spin-polarised, light settings): from 38 s (12 atoms, 160 k-points) to 5.3 min (24 atoms, 80 k-points) on 16 vCPUs, summing to 21 min.", "r²SCAN+rVV10 relaxation, 5 runs (spin-polarised): from 3.4 min (12 atoms, 288 k-points, 4 steps) to 15 min (12 atoms, 144 k-points, 17 steps) on 16 vCPUs (Intel Xeon), summing to 40 min.", "r²SCAN+rVV10 single point with band energies (24 atoms, 144 k-points, bands at 99 k-points, spin-polarised): 4.2 min on 16 vCPUs (Intel Xeon).", "r²SCAN+rVV10 single point with density of states (24 atoms, 63 k-points, 504-point k-mesh for the density of states, spin-polarised): 5.5 min on 16 vCPUs (Intel Xeon).", "r²SCAN+rVV10+SOC single point with density of states (24 atoms, 63 k-points, 504-point k-mesh for the density of states): 60 min on 16 vCPUs (Intel Xeon).", "Together these used 36 vCPU-hours."]}}